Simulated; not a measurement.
{"formula": "Na2PbI4", "space_group": "Cmmm", "property": "point defect", "of": {"defect": "Li on Pb's site"}, "method": {"name": "r²SCAN+rVV10 supercell at one k-point, searched from several starting structures in PBEsol, corrected for its size, and set against HSE06's band edges", "program": "VASP 6.6.1, with our DFT code for the band edges and the permittivity, and pydefect 0.10.1 for the correction", "known_error": "Twenty-four acceptors' levels were 0.26 eV from measured ones on average, and mostly too deep, and localised holes were up to 0.8 eV too deep; formation energies were 0.5 eV off for Schottky and Frenkel pairs, nearly all in halides, and a like calculation of neutral oxygen vacancies was 0.8 eV off."}, "notes": ["Charges from +1 to −1 were calculated, in a supercell of 56 atoms whose images lie 12.8 Å apart. There, at one mean-value k-point, away from Γ, VASP relaxed eight defect structures with PBEsol, and then, with r²SCAN+rVV10, the best at each charge that the defect held. A relaxation stops, often at its first step in the second functional, once it is predicted to gain under 4 meV more in the first or 8 meV in the second, and that gain is counted. One that runs out of steps may have up to 50 meV left. The size correction (after Kumagai and Oba) uses a static permittivity of 6.7 to 13.7 by axis.", "Only the nearest neighbours are listed, so longer bonds may be left out. In such a compound of Pb, HSE06's gap may be too wide as well as too narrow, and the levels' depths err with it. The edges' error also passes into the formation energies of charged states, and of those with a shallow or localised carrier.", "The remaining notes are on the crystal's structure and ground state.", "Without spin–orbit coupling, the gap in r²SCAN+rVV10 of a halide of Tl or Pb is typically about 10% too narrow.", "With spin–orbit coupling a gap in r²SCAN+rVV10 is usually too narrow, so it needn't be nearer the real one than the gap without."], "caution": "Some of these results are doubtful; see the notes after them.", "values": {"host_band_gap_eV": 3.57, "stable_charges": [0, -1], "further_charges_may_be_stable": true, "transition_levels": [{"charges": "0/-1", "above_valence_band_eV": 0.69, "below_conduction_band_eV": 2.87, "kind": "hole localised at the defect"}], "formation_energy_with_fermi_level_at_valence_band_top_eV": {"0": 1.58, "-1": 2.28}, "formation_energy_with_fermi_level_in_mid_gap_eV": 0.49, "growth_for_these_energies": {"favours_the_defect": "most", "chemical_potentials_from_elements_at_0_K_eV": {"Li": -1.67, "Pb": -0.08}, "in_equilibrium_with": ["I₂ gas at 1000 K and 1 bar", "solid PbI₂ from the Materials Project", "solid LiI from the Materials Project"]}, "unpaired_electrons": {"0": 1, "-1": 0}, "capture_of_a_carrier": {"charge_before": 0, "captures": "electron", "zero_phonon_line_eV": 2.87, "relaxation_energy_eV": 1.06, "mean_phonon_energy_meV": 15, "huang_rhys_factor": 70.5, "classical_barrier_to_nonradiative_capture_eV": 0.78, "emission_peak_if_radiative_eV": 1.82, "emission_width_at_300_K_eV": 0.56}}, "structure": {"cell": {"a": 8.981, "b": 12.824, "c": 4.543}, "sites": [["Na", "4e", 0.25, 0.25, 0], ["Pb", "2c", 0.5, 0, 0.5], ["I", "4g", 0.2434, 0, 0], ["I", "4j", 0, 0.2481, 0.5]], "relaxed_in": "r²SCAN+rVV10", "starting_structure": "a calculated one from the Alexandria database"}, "ground_state": {"method": "r²SCAN+rVV10", "program": "our DFT code", "energy_above_hull_meV_per_atom": 2, "magnetic_order": "none"}, "notes_on_the_results": {"notes": ["Aligned by the mean electrostatic potential, HSE06's valence-band top lies 0.26 eV below r²SCAN+rVV10's, and its conduction-band bottom 0.12 eV above r²SCAN+rVV10's, whose gap is 3.18 eV with the supercell's settings. These values leave out spin–orbit coupling, which narrows the ground state's gap by 0.64 eV. Unless it is said below, a deep level stays put while those edges move, so its depth changes by that edge's shift.", "At the level (0/−1) the hole is localised on a pair of I that were 4.32 Å apart. Its energy is taken from the orbital that it empties, in the distorted cell with that orbital filled, since r²SCAN would spread it out, and moves with the valence-band top from r²SCAN to HSE06. It isn't known whether the defect can turn positive, since no starting structure put a second hole into the first one's distortion.", "At a charge of −1, it has 6 I at 3.05 to 3.08 Å, where Pb had 6 I at 3.23 Å. At a charge of 0 the defect has the localised hole. It is shared by two I, which close from 4.32 to 3.43 Å and hold 48% of its orbital each.", "These energies put the crystal 2 meV per atom above its competing phases of other formulas, which is within the functional's error, so it is taken as level with them, which narrows the chemical potentials' range or fixes them.", "At a charge of 0 the defect can capture an electron from the conduction-band bottom, which frees 2.87 eV. The atoms then move, by 9.0 amu^½ Å in mass-weighted distance, and give 1.06 eV to phonons, so the emission peaks at 1.82 eV. Of that relaxation, 0.21 eV is the correction for the cell's size, mostly for the ions' polarisation beyond it. The motion and its forces are only those within the cell. By the forces that set off that motion, the phonons' mean energy is 15 meV, and so the Huang–Rhys factor is 71. That makes the band 0.30 eV wide at half its height in the cold, and 0.56 eV at 300 K. The two states' parabolas cross 0.78 eV up, which is the classical barrier to capture without light. Any error in HSE06's gap passes into these energies. Stiff modes rule the phonons' mean energy, so the Huang–Rhys factor is a lower bound. The electron is taken from its band's edge, though by this method it first traps itself in this crystal, by 0.51 eV, which would lower the zero-phonon line by as much. In our tests in GaN, this method's emission peaks were 0.15 to 0.9 eV too low.", "Whether the perfect crystal traps a hole as deeply isn't known.", "I₂ is taken as no richer than at 1000 K and 1 bar, and all else is at 0 K. With the Fermi level less than 1.29 eV below the conduction-band bottom its energy is below zero, so it would form until it had pushed the Fermi level back."]}, "run_times": {"this_property": ["Our DFT code, r²SCAN single point, 2 runs (7 atoms): 7 s (32 k-points) and 9 s (144 k-points) on 4 vCPUs (Intel Xeon).", "Our DFT code, r²SCAN single point with band energies, 3 runs (7 atoms): from 6 s (105 k-points, bands at 4 k-points) to 9 s (32 k-points, bands at 64 k-points) on 4 vCPUs, summing to 22 s.", "Our DFT code, HSE06 single point with band energies (7 atoms, 36 k-points, bands at 5 k-points): 66 s on 16 vCPUs (Intel Xeon).", "Our DFT code, r²SCAN DFPT Γ-point phonons, permittivity and Born charges with their ground state (7 atoms, 32 k-points, 150-point k-mesh for the density and further k-points of its own for the field's response): 26 s on 16 vCPUs (Intel Xeon).", "pydefect, finite-size charge corrections, 16 runs: 2 to 4 s each on 4 vCPUs (AMD EPYC), summing to 42 s.", "Its runs, timed or not, include those on the perfect crystal, and any on an element, but not those behind its hull of competing phases."]}}